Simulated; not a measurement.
{"formula": "FrLuMo2O8", "space_group": "P-3m1", "property": "phonon spectrum", "method": {"name": "harmonic phonons by finite displacements in r²SCAN+U", "program": "The DFT code for the forces and phonopy 4.13 for the interpolation, with our own scripts for the force constants and sums", "known_error": "In our tests of r²SCAN on insulators without moments, the highest optical frequency at Γ, without any longitudinal shift, was typically 1.3% from the measured one (91 crystals) and the entropy at 298 K 1.2% (62), with nine in ten within about 6 and 4%, but one soft polar mode was 30% too low."}, "notes": ["The force constants are from frozen waves at 4 distinct wavevectors, on a superlattice that is at least 11 Å across.", "The LO–TO splitting is from Born charges and ε∞ found by perturbation theory with r²SCAN+U.", "The sums over the modes are given whether or not the crystal survives to each temperature, and leave out anharmonicity and thermal expansion.", "An instability between the calculated wavevectors could be missed, as could a weak one to a uniform strain.", "The Debye temperature is that of a Debye spectrum with the same mean frequency, and can lie far from the usual one, which rests on the sound waves.", "The dispersion's lines are in the reciprocal axes of the conventional cell, and run from Γ up to the wave that doubles the primitive cell. A point with * is interpolated, which is least sure for the lowest branches, and can make a real mode imaginary. At ζ = 0 the longitudinal modes have their shift for that direction.", "The vibrations are calculated without spin–orbit coupling, which can shift them with such heavy atoms.", "The remaining notes are on the crystal's structure and ground state.", "Nearly all the compounds of Fr from which the hull is built are copies of like elements' compounds, so a missing competing phase is likelier than usual.", "In our tests on oxides, the gap in r²SCAN with a U missed measured ones by 0.5 eV on average, and was about as often too wide as too narrow.", "With spin–orbit coupling a gap in r²SCAN+U is usually too narrow, so it needn't be nearer the real one than the gap without."], "caution": "The crystal's structure or ground state is in some doubt; see the notes after the results.", "values": {"has_imaginary_modes": false, "highest_frequency_cm-1": 977, "optical_frequencies_at_gamma_cm-1": [29, 40, 40, 52, 52, 64, 90, 112, 112, 144, 149, 149, 168, 168, 183, 290, 290, 319, 319, 325, 343, 348, 348, 351, 351, 807, 807, 819, 819, 883, 955, 965, 975], "frequencies_at_zone_boundary_cm-1": {"L": [22, 38, 39, 49, 52, 52, 75, 98, 113, 121, 127, 142, 146, 154, 167, 169, 176, 181, 271, 285, 289, 305, 319, 331, 345, 353, 353, 369, 810, 821, 832, 892, 901, 965, 966, 971], "M": [25, 32, 34, 42, 45, 57, 77, 101, 108, 124, 129, 132, 148, 161, 169, 173, 173, 184, 272, 285, 289, 301, 321, 335, 344, 348, 350, 377, 810, 821, 826, 897, 901, 965, 965, 977], "A": [26, 26, 28, 28, 30, 35, 50, 50, 58, 90, 121, 121, 136, 136, 148, 174, 174, 196, 290, 290, 319, 319, 341, 346, 346, 348, 354, 354, 808, 808, 819, 819, 951, 959, 964, 975]}, "dispersion_cm-1": {"(ζ, 0, 0)": {"ζ = 0": [0, 0, 0, 29, 40, 43, 52, 52, 64, 90, 112, 116, 144, 149, 149, 168, 183, 206, 290, 294, 319, 319, 325, 343, 348, 348, 351, 351, 807, 819, 819, 883, 934, 955, 965, 975], "ζ = 1/4*": [23, 23, 36, 41, 44, 60, 63, 79, 83, 110, 127, 132, 135, 143, 148, 171, 182, 198, 282, 291, 306, 306, 325, 335, 348, 348, 351, 366, 809, 820, 823, 888, 918, 961, 966, 977], "ζ = 1/2": [25, 32, 34, 42, 45, 57, 77, 101, 108, 124, 129, 132, 148, 161, 169, 173, 173, 184, 272, 285, 289, 301, 321, 335, 344, 348, 350, 377, 810, 821, 826, 897, 901, 965, 965, 977]}, "(ζ, ζ, 0)": {"ζ = 0": [0, 0, 0, 29, 40, 43, 52, 52, 64, 90, 112, 116, 144, 149, 149, 168, 183, 206, 290, 294, 319, 319, 325, 343, 348, 348, 351, 351, 807, 819, 819, 883, 934, 955, 965, 975], "ζ = 1/3*": [29, 34, 34, 54, 72, 72, 94, 96, 96, 127, 130, 130, 158, 158, 162, 175, 175, 175, 276, 288, 288, 295, 323, 323, 335, 356, 356, 376, 818, 818, 825, 899, 899, 965, 965, 974], "ζ = 1/2": [25, 32, 34, 42, 45, 57, 77, 101, 108, 124, 129, 132, 148, 161, 169, 173, 173, 184, 272, 285, 289, 301, 321, 335, 344, 348, 350, 377, 810, 821, 826, 897, 901, 965, 965, 977]}, "(0, 0, ζ)": {"ζ = 0": [0, 0, 0, 29, 40, 40, 52, 52, 72, 90, 112, 112, 144, 149, 149, 168, 168, 198, 290, 290, 319, 319, 343, 347, 348, 348, 351, 351, 807, 807, 819, 819, 952, 955, 966, 975], "ζ = 1/4*": [17, 17, 22, 30, 34, 34, 51, 51, 66, 90, 116, 116, 143, 143, 146, 171, 171, 197, 290, 290, 319, 319, 342, 347, 347, 348, 353, 353, 807, 807, 819, 819, 951, 957, 965, 975], "ζ = 1/2": [26, 26, 28, 28, 30, 35, 50, 50, 58, 90, 121, 121, 136, 136, 148, 174, 174, 196, 290, 290, 319, 319, 341, 346, 346, 348, 354, 354, 808, 808, 819, 819, 951, 959, 964, 975]}}, "density_of_states": {"bin_width_cm-1": 50, "percent_of_modes": [11, 12, 14, 12, 0, 8, 12, 8, 0, 0, 0, 0, 0, 0, 0, 0, 9, 3, 3, 8]}, "mean_frequency_cm-1": 341, "mean_frequency_by_element_cm-1": {"Fr": 41, "Lu": 131, "Mo": 304, "O": 413}, "debye_temperature_of_the_mean_frequency_K": 653, "widest_gap_cm-1": 430, "branch_groups": [{"branches": 18, "range_cm-1": [0, 206], "kinetic_energy_percent": {"O": 47, "Mo": 20, "Fr": 17, "Lu": 16}}, {"branches": 10, "range_cm-1": [271, 377], "kinetic_energy_percent": {"O": 86, "Mo": 13}}, {"branches": 8, "range_cm-1": [807, 977], "kinetic_energy_percent": {"O": 86, "Mo": 14}}], "zero_point_energy_meV_per_atom": 63.3, "vibrational_free_energy_meV_per_atom": {"50 K": 62, "100 K": 58, "200 K": 41, "298 K": 15, "600 K": -99, "1000 K": -304}, "vibrational_entropy_J_per_K_mol_atoms": {"50 K": 5.1, "100 K": 11.4, "200 K": 21.2, "298 K": 28.4, "600 K": 43.2, "1000 K": 55.2}, "isochoric_heat_capacity_J_per_K_mol_atoms": {"50 K": 6.7, "100 K": 11.6, "200 K": 16.7, "298 K": 19.3, "600 K": 22.8, "1000 K": 24.1}, "isochoric_specific_heat_at_298_K_J_per_g_K": 0.322, "mean_on_site_force_constant_N_per_m": {"Fr": 26, "Lu": 236, "Mo": 1000, "O": 259}, "rms_displacement_along_one_axis_at_298_K_Å": {"Fr": 0.167, "Lu": 0.109, "Mo": 0.107, "O": 0.174}, "rms_displacement_along_one_axis_at_0_K_Å": {"Fr": 0.046, "Lu": 0.035, "Mo": 0.038, "O": 0.075}, "rms_displacement_by_axis_at_298_K_Å": {"Fr": {"c": 0.135, "perpendicular to c": 0.182}, "Lu": {"c": 0.134, "perpendicular to c": 0.093}, "Mo": {"c": 0.117, "perpendicular to c": 0.101}, "O": {"c": 0.176, "perpendicular to c": 0.173}}}, "structure": {"cell": {"a": 5.968, "c": 8.382}, "sites": [["Fr", "1a", 0, 0, 0], ["Lu", "1b", 0, 0, 0.5], ["Mo", "2d", "1/3", "2/3", 0.2763], ["O", "2d", "1/3", "2/3", 0.0707], ["O", "6i", 0.1699, 0.8301, 0.3435]], "relaxed_in": "r²SCAN+U (U = 2.7 eV on Mo)", "starting_structure": "a guess, made by putting other elements into another crystal's structure, with its cell estimated from like compounds, by learned potentials and a fit to DFT's volumes"}, "ground_state": {"method": "r²SCAN+U", "program": "dft", "energy_above_hull_meV_per_atom": 7, "magnetic_order": "none"}, "notes_on_the_results": {"notes": ["The optical frequencies at Γ are without the shift of the longitudinal modes, which takes none above the highest.", "The zone's boundary is listed only where a wave doubles the cell. The softest mode there has 70% of its kinetic energy on Fr and 24% on O, and moves the atoms mostly perpendicular to c.", "The remaining notes are on the crystal's structure and ground state.", "The crystal lies 7 meV per atom above another structure of this formula, one built by analogy with a form of CsTmMo₂O₈, in space group P2/c."]}, "run_times": {"this_property": ["r²SCAN+U single point, 13 runs (12 atoms, 4×4×4 k-mesh): 19 s to 1.7 min each on 4 vCPUs (Intel Xeon), summing to 20 min.", "r²SCAN+U single point, 29 runs (24 atoms, 32 k-points): 49 to 97 s each on 16 vCPUs (Intel Xeon), summing to 31 min.", "r²SCAN+U DFPT permittivity and Born charges with their ground state (12 atoms, 36 k-points, 48-point k-mesh for the field's response in a reduced basis, 288-point k-mesh for the sum of the electric susceptibility): 2.4 min on 16 vCPUs (Intel Xeon).", "phonopy, phonon spectrum and thermal properties from given force constants (12 atoms): 3 s on 4 vCPUs (AMD EPYC).", "phonopy, phonon density of states from given force constants (12 atoms): 2 s on 4 vCPUs (AMD EPYC).", "phonopy, phonon dispersion from given force constants (12 atoms): 2 s on 4 vCPUs (AMD EPYC).", "Together these used 10 vCPU-hours."]}}